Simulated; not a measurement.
{"fragment": "RhHF5", "formula": "RhHF5", "face": "RhAl(110)", "about": "Part of a network of reactions for the thermal atomic layer deposition of RhAl on itself. The slab was cut from the crystal at rev-vdW-DF2's lattice (a = 2.990 Å), and is 6.4 Å thick, with its lowest 50% of atoms held and Al and Rh outermost. In rev-vdW-DF2 it had the lowest surface energy of 8 endings of 5 low-index faces that aren't polar, each in its smallest cell, at chemical potentials midway between those of the film's equilibria with its two neighbouring solids. In rev-vdW-DF2's tests of this slab with Cl, CO and an adatom, a finer k-mesh than the energies' moved an energy of adsorption by up to 0.04 eV (2.3%), a wider cell (where the site was the same) by 0.009 eV (0.5%), and more held layers by 0.06 eV (3.7%), where the percentages are of those energies' mean size.", "method": "Plane-wave PAW DFT. rev-vdW-DF2 made the structures and vibrations, from starts that learned potentials proposed, and r²SCAN+rVV10, optB88-vdW and RPBE are single points on those structures. optB88-vdW is close kin to rev-vdW-DF2, so their agreement shows little, and RPBE has no dispersion, so it binds large fragments too weakly. A star marks what is adsorbed. Each fragment is alone in its cell on a clean face, where a film that grows is crowded and rough. Energies are electronic, with no zero-point energy unless they say so. The slab is Al32Rh32, with its lowest 32 atoms held, in a cell of 1.01 nm² by 22.5 Å, with a dipole correction. Its k-mesh is 2×2 shifted for structures and 3×3 for energies, which are extrapolated from a Gaussian smearing of 0.2 eV. Each energy had a search for lower electronic states. rev-vdW-DF2's also tested for a magnet, and the other methods have spin only where it found one. Free molecules and solids were relaxed in rev-vdW-DF2 too, in cells and meshes of their own, and each method has one cutoff for them and the slab. Atoms count as bonded within 1.22 times the sum of their covalent radii plus 0.1 Å, and hollows of different stacking aren't told apart. Wavenumbers are with the slab held still, so by the reduced mass the stretch of a bond to one of its atoms is too low, by up to about half where that atom is much the lighter.", "search": "The learned potential PET-MAD relaxed 112 starts, which were made by docking it at random sites. It then tried 96 changes to the lowest. Another learned potential relaxed 144 more starts. DFT relaxed 2 of the proposed structures.", "known_errors": ["Against 9 binding energies of H, O and small molecules on Ru, Rh and Ir, derived from measurements, the mean absolute error was 0.33 eV (29% of the mean size) in rev-vdW-DF2, 0.49 (43%) in r²SCAN+rVV10, 0.33 (29%) in optB88-vdW and 0.29 (25%) in RPBE. In rev-vdW-DF2, all of them were too strong. RPBE's error is mostly that of NH₃ and two alkanes, which it binds too weakly or not at all. In rev-vdW-DF2, 7 differences between them of over 0.2 eV (0.61 on average) were 25% off, and 100% had the right sign. So rev-vdW-DF2 missed our pass mark (0.2 eV and 25%, with differences under 50% off and 85% right in sign). Trends between faces are barely tested. No measured case had a halogen, a precursor or a large ligand, or was on Mo or a compound.", "In all 26 whole reactions that were checked against tabulated enthalpies (of metal halides, carbonyls and RuO₄), all four methods put the way from the gaseous precursor to the film too far uphill, by a mean 1.6 to 1.9 eV a molecule (47% to 57% of the mean size). Their spread doesn't show this error, and how it's shared among the steps is unknown.", "A random 75 early fragments were searched again, about three times as hard and from another seed. In rev-vdW-DF2 that found a state over 0.1 eV lower (3% of a mean formation energy) in 6 of them, by at most 0.8 eV. The larger ones among them had had about 50 to 65 starts on PET-MAD, where later ones have 112."], "first_starts_that_became_something_else_on_PET-MAD": {"RhHF3* + 2 F*": 26, "RhHF4* + F*": 25, "RhF4* + F* + H*": 14, "RhF5* + H*": 13, "others": 13}, "formation_energy_eV": {"reaction": "Rh(solid) + 5 HF(g) → RhHF5* + 2 H2(g)", "rev-vdW-DF2": 0.6, "r²SCAN+rVV10": 0.15, "optB88-vdW": -0.04, "RPBE": 1.75, "range": "1.79 eV, 282% of their mean size (0.64 eV without RPBE)", "signs": "differ"}, "in_rev-vdW-DF2": {"bonded": "Rh to 2 Al and 1 Rh; F to 1 Al and 1 Rh; F to 1 Al (×2); H to 1 Rh", "bonds_to_the_slab_Å": {"Rh1–Rh(s)": [2.8], "Rh1–Al(s)": [2.86, 3.1], "F2–Al(s)": [1.84], "F2–Rh(s)": [2.31], "F3–Al(s)": [1.79], "F6–Al(s)": [1.81], "H7–Rh(s)": [1.69]}, "own_bonds_Å": {"Rh1–F2": 2.22, "Rh1–F3": 2.07, "Rh1–F4": 1.9, "Rh1–F5": 1.92, "Rh1–F6": 2.09, "Rh1–H7": 1.75}, "bader_charge_e": -2.24, "bader_charges_e": {"Rh1": 1.3, "F2": -0.83, "F3": -0.77, "F4": -0.52, "F5": -0.55, "F6": -0.76, "H7": -0.11}, "work_function_eV": {"clean": 5.05, "with_it": 6.91}, "d_band_centre_of_the_bonded_atoms_when_clean_eV": -1.61, "largest_move_of_a_slab_atom_Å": 1.02, "structure_Å": "Rh1 0.00 0.00 2.46; F2 -1.91 -0.73 1.58; F3 1.30 -1.58 2.16; F4 1.44 0.81 3.40; F5 -0.71 -0.89 4.01; F6 -1.47 1.48 2.52; H7 0.78 1.18 1.42; Al(s) 1.51 -1.75 0.39; Al(s) -2.23 0.98 0.96; Rh(s) 0.61 0.70 -0.19; Rh(s) -1.03 -1.84 -0.24"}, "doubts": ["Some of these results are doubtful; see the notes after them."], "notes_on_the_results": {"doubts": ["It moves an atom of the slab by 1.02 Å, so it doesn't simply lie on the face as that was cut.", "In DFT 1 of its 2 starts didn't stay whole, and the lowest of those became RhHF3* + 2 F*, so this minimum may be a high and short-lived one, whose energy is no guide to how strongly the face binds it."]}, "run_times": ["a search for a fragment's poses with the learned potential PET-MAD (71 atoms): 582 s on 16 vCPUs (AMD EPYC).", "relaxations with a learned potential, and not DFT (71 atoms): 34 s on one shared H100.", "rev-vdW-DF2 relaxation of a slab, 3 runs (64 to 71 atoms): 21 to 128 s each on 16 vCPUs (AMD EPYC, Intel Xeon).", "rev-vdW-DF2 single point on a slab, with a search for lower electronic states, 3 runs (64 to 71 atoms): 12 to 534 s each on 16 vCPUs (AMD EPYC, Intel Xeon).", "r²SCAN+rVV10 single point on a slab, with a search for lower electronic states, 2 runs (64 to 71 atoms): 55 to 375 s each on 16 vCPUs (AMD EPYC, Intel Xeon).", "optB88-vdW single point on a slab, with a search for lower electronic states, 2 runs (64 to 71 atoms): 19 to 29 s each on 16 vCPUs (AMD EPYC).", "RPBE single point on a slab, with a search for lower electronic states, 2 runs (64 to 71 atoms): 16 to 26 s each on 16 vCPUs (AMD EPYC).", "rev-vdW-DF2 force constants of an adsorbate by finite differences in the DFT code, 2 runs (71 atoms): 125 to 182 s each on 16 vCPUs (AMD EPYC)."]}